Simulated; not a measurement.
{"formula": "Ca3Ti5O12", "space_group": "C2/c", "property": "Bader charges", "method": {"name": "r²SCAN+U (U = 1.4 eV on Ti), with Bader's analysis of the density", "program": "our DFT code", "known_error": "In our tests on over 100 crystals, our DFT code's and VASP's mean charges of an element differed by 0.01 e in the median, and by about 0.3 e at most, in perchlorates, where our DFT code's match a calculation with all the electrons."}, "notes": ["Sites are numbered by element in the order of the structure's list, and are given only where an element's atoms differ by 0.05 e or more.", "A Bader charge is not an oxidation state: in a salt it's usually smaller, and in an alloy it also counts how the atoms share the space.", "Our own script averages the atoms' charges, and gives any maximum of the density on a bond between two like atoms of a non-metal or metalloid to those atoms.", "The remaining notes are on the crystal's structure and ground state.", "The crystal's structure is within 0.1 Å of space group R-3c.", "r²SCAN+U can choose the wrong magnetic order, or give one to a crystal that really has none.", "A U can give moments to a compound with one d electron that really has none, as it does the metal SrVO₃, and VO₂, whose ions really pair.", "With a U, an order of the d orbitals can distort a crystal far more than it really does."], "caution": "The crystal's structure or ground state is in some doubt; see the notes after the results.", "structure": {"cell": {"a": 12.593, "b": 17.816, "c": 10.891, "beta": 125.3}, "sites": [["Ca", "4e", 0, 0.1244, 0.25], ["Ca", "4e", 0, 0.6251, 0.25], ["Ca", "8f", 0.0616, 0.1871, 0.6249], ["Ca", "8f", 0.1871, 0.437, 0.3758], ["Ti", "4a", 0, 0, 0], ["Ti", "4b", 0, 0.5, 0], ["Ti", "4c", 0.25, 0.25, 0], ["Ti", "4d", 0.25, 0.25, 0.5], ["Ti", "8f", 0.0621, 0.3118, 0.1254], ["Ti", "8f", 0.1888, 0.0624, 0.8743], ["Ti", "8f", 0.249, 0.1247, 0.2474], ["O", "8f", 0.0079, 0.4067, 0.1208], ["O", "8f", 0.0541, 0.2384, 0.4145], ["O", "8f", 0.08, 0.0992, 0.097], ["O", "8f", 0.086, 0.293, 0.9789], ["O", "8f", 0.1112, 0.0098, 0.4146], ["O", "8f", 0.1356, 0.4494, 0.7075], ["O", "8f", 0.1375, 0.1568, 0.8807], ["O", "8f", 0.1378, 0.4591, 0.9804], ["O", "8f", 0.1469, 0.0608, 0.6846], ["O", "8f", 0.1834, 0.2989, 0.8015], ["O", "8f", 0.2109, 0.3079, 0.3202], ["O", "8f", 0.233, 0.1473, 0.3976]], "relaxed_in": "r²SCAN+U (U = 1.4 eV on Ti)", "starting_structure": "a calculated one from the Alexandria database"}, "values": {"mean_charges_e": {"Ca": 1.62, "Ti": 2.19, "O": -1.32}, "charges_of_unlike_sites_e": {"Ti1": 2.11, "Ti2": 2.11, "Ti3": 2.11, "Ti4": 2.11, "Ti5": 2.24, "Ti6": 2.24, "Ti7": 2.25}, "mean_basin_volumes_Å3": {"Ca": 11.6, "Ti": 8.2, "O": 14.5}}, "ground_state": {"method": "r²SCAN+U", "program": "our DFT code", "energy_above_hull_meV_per_atom": 9, "magnetic_order": "antiferromagnetic", "kind_of_order_is_decided_in_this_method": false}, "notes_on_the_results": {"notes": ["The remaining notes are on the crystal's structure and ground state.", "The crystal's relaxation began in space group Ia-3d with 80 atoms in the primitive cell, and didn't keep that symmetry.", "The magnetic order is undecided, since the lowest states are too close to rank with confidence."]}, "run_times": {"this_property": ["Our DFT code, r²SCAN+U single point with Bader charges (80 atoms, 48 k-points, spin-polarised): 6.7 min on 32 vCPUs (Intel Xeon)."]}}